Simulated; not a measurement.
{"formula": "PbFe2O(BO3)2", "space_group": "R32", "property": "magnetic ground state among collinear orders", "method": {"name": "r²SCAN+U (U = 2.5 eV on Fe)", "program": "dft", "known_error": "On oxides and halides with a U in our tests, it told rightly whether a magnet has a net moment or is an antiferromagnet in 158 of 184, missed measured ordered moments by 0.3 μB on average, and gave an order to 10 of 11 that really have none. Its competing phases and elements may have used any of our builds. Put on one zero, their energies agreed within 0.13 meV per atom in nine of ten, but about one magnetic run in fifty ended in another state."}, "notes": ["The moments are spins alone, and a site's is that within a sphere whose radius is about 0.4 of its atom's shortest bond.", "A label such as O2 counts that element's sites, in the structure's order.", "The values with spin–orbit coupling rest on a further run, with no atom moved and the spins started along c. All the others leave it out.", "In our tests on oxides, the gap in r²SCAN with a U missed measured ones by 0.5 eV on average, and was about as often too wide as too narrow."], "caution": "Some of these results are doubtful; see the notes after them.", "values": {"magnetic_order": "antiferromagnetic", "kind_of_order_is_decided_in_this_method": true, "net_moment_μB_per_formula_unit": 0.0, "site_moments_μB": {"Fe": [3.68, -3.68], "O2": [0.08, -0.08]}, "with_spin_orbit": {"sizes_of_spin_moments_μB": {"Fe": 3.68}}, "without_it_on_the_same_k_points": {"sizes_of_spin_moments_μB": {"Fe": 3.68}}, "list_of_orders": [{"order": "the ground state's order (spins opposed in all of the Fe–Fe pairs at 3.61 Å, 2/3 at 5.04 Å and 2/3 at 5.64 Å)", "energy_meV_per_magnetic_atom": -154}, {"order": "spins opposed in all of the Fe–Fe pairs at 3.61 Å, 2/3 at 5.04 Å and 1/3 at 5.64 Å", "energy_meV_per_magnetic_atom": -154}, {"order": "spins opposed in all of the Fe–Fe pairs at 3.61 Å, none at 5.04 Å and all at 5.64 Å", "energy_meV_per_magnetic_atom": -151}, {"order": "spins opposed in all of the Fe–Fe pairs at 3.61 Å, none at 5.04 Å and none at 5.64 Å", "energy_meV_per_magnetic_atom": -150}, {"order": "parallel spins", "energy_meV_per_magnetic_atom": 0}]}, "structure": {"cell": {"a": 5.052, "c": 25.03}, "sites": [["Pb", "3a", 0, 0, 0], ["Fe", "6c", 0, 0, 0.4291], ["B", "6c", 0, 0, 0.2673], ["O", "3b", 0, 0, 0.5], ["O", "18f", 0.0388, 0.289, 0.2689]], "relaxed_in": "r²SCAN+U (U = 2.5 eV on Fe)", "starting_structure": "a calculated one from the Alexandria database"}, "ground_state": {"method": "r²SCAN+U", "program": "dft", "energy_above_hull_meV_per_atom": 77}, "notes_on_the_results": {"notes": ["By their coarse meshes of k-points, the list's energies can be several meV off.", "Spins are opposed in all of the Fe–Fe pairs at 3.55 Å and in 2/3 at 5.05 Å. The pairs that O bridges at over 140° are Fe–O–Fe at 3.55 Å (180°), all opposed.", "This is the lowest state found from nine collinear starts. The list's distances and energies, per Fe, are from rougher runs with fewer k-points, on the structure relaxed from parallel spins. With the two compared states relaxed and with the full k-points, this state lies 164 meV per Fe below parallel spins. The list leaves out further states, from −4.9 up.", "In its magnetic order, a distortion shifts atoms by up to 0.02 Å, which is averaged out in the structure that is given."]}}